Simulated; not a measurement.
{"material": "amorphous Sn₇₃Ga₁₇In₁₀ oxide", "nominal_atomic_percent": {"Ga": 5.93, "In": 3.49, "O": 65.1, "Sn": 25.48}, "how_its_cells_were_made": "The learned potential PET-MAD-S 1.6 cooled 6 melts of about 101 atoms (starting temperature 3200 to 3700 K) at 71 to 240 K/ps, with its pressure corrected to DFT's, to 45% of their starting temperature, and then to 300 K in a few ps. VASP, in r²SCAN+rVV10 without spin, then relaxed each glass's atoms and volume at 0 K. Springs kept the hot anions from pairing. So fast a quench leaves more disorder than a real glass has, and the composition may really crystallise or unmix.", "cell": "Number 1 of 6. One cell's values scatter about the glass's.", "atoms_in_the_cell": {"Ga": 6, "In": 4, "O": 65, "Sn": 25}, "structure": {"method": "A learned potential's quench, last relaxed in r²SCAN+rVV10 by our DFT code.", "cubic_cell_side_angstrom": 10.758, "positions_angstrom": {"Ga": [[3.54, 4.93, 8.32], [8.79, 8.6, 9.9], [1.71, 0.56, 6.49], [9.78, 0.32, 2.12], [9.75, 7.73, 2.5], [5.11, 1.07, 0.77]], "In": [[3.69, 8.71, 7.86], [0.8, 5.35, 10.61], [1.97, 6.85, 5.9], [6.18, 6.28, 3.09]], "O": [[3.29, 8.58, 5.78], [5.07, 9.98, 1.31], [3.29, 8.6, 9.92], [1.89, 4.37, 1.82], [7.58, 5.68, 1.49], [0.44, 7.93, 6.89], [4.1, 7.44, 3.03], [0.65, 7.28, 9.67], [5.42, 1.59, 2.58], [0.89, 10.25, 5.19], [10.27, 9.69, 10.09], [5.66, 6.93, 5.28], [3.31, 1.43, 5.94], [8.6, 8.24, 1.09], [8.92, 9.09, 4.76], [0.03, 0.22, 7.48], [2.58, 4.59, 9.88], [3.99, 2.86, 8.49], [3.3, 6.64, 7.61], [6.44, 1.7, 7.82], [2.39, 4.26, 6.97], [3.67, 2.23, 0.43], [7.36, 9.81, 10.11], [0.1, 6.33, 1.73], [9.59, 1.07, 3.86], [9.25, 3.52, 6.52], [5.13, 4.5, 2.43], [8.2, 0.02, 6.58], [5.89, 7.49, 0.75], [2.69, 5.36, 4.53], [8.29, 6.15, 6.75], [1.61, 0.29, 10.36], [8.04, 3.12, 2.05], [4.75, 0.35, 9.69], [2.66, 10.61, 7.94], [1.12, 2.31, 8.72], [0.88, 2.34, 5.83], [7.3, 4.75, 4.3], [7.6, 4.19, 9.51], [7.36, 1.95, 4.89], [9.95, 4.04, 0.46], [8.96, 8.56, 7.96], [8.74, 6.72, 9.75], [10.27, 3.97, 3.73], [5.21, 4.76, 10.35], [3.44, 10.13, 3.58], [5.64, 9.23, 7.34], [10.48, 9.36, 2.44], [4.99, 2.98, 4.82], [5.76, 10.48, 4.75], [5.39, 4.7, 7.54], [3.12, 6.37, 0.98], [10.62, 4.95, 8.7], [6.56, 8.37, 3.29], [9.67, 1.24, 0.5], [9.1, 6.4, 3.59], [1.31, 7.64, 3.89], [2.55, 2.48, 3.68], [0.12, 5.46, 6.13], [6.14, 7.09, 8.87], [6.52, 2.01, 10.62], [2.12, 8.85, 1.5], [0.95, 0.77, 2.47], [7.86, 10.72, 2.36], [8.96, 1.9, 8.84]], "Sn": [[2.99, 1.37, 9.33], [7.8, 10.73, 4.43], [8.15, 1.96, 6.84], [8.42, 2.75, 0.01], [0.46, 3.69, 7.31], [3.13, 3.51, 5.3], [9.12, 5.12, 5.19], [6.47, 3.16, 3.38], [1.37, 8.99, 10.39], [3.69, 4.26, 0.86], [9.96, 6.74, 8.04], [9.29, 4.84, 2.15], [4.27, 1.08, 4.2], [10.59, 0.84, 9.43], [5.84, 3.26, 9.05], [6.92, 9.19, 1.46], [1.5, 9.67, 3.34], [6.31, 10.55, 8.58], [0.53, 2.19, 3.83], [4.02, 8.19, 1.03], [2.1, 6.18, 2.75], [4.82, 8.68, 4.51], [6.91, 6.02, 10.38], [6.29, 6.46, 7.06], [9.96, 9.49, 6.41]]}}, "density": {"method": "The volume that VASP's r²SCAN+rVV10 gave after the learned potential's quench.", "known_error": "It was 4% from the measured density (root mean square) in 45 oxide glasses and dense films.", "g_per_cm3": 6.51}, "thermal_conductivity": {"method": "Calculated by the harmonic theory of Allen and Feldman, in r²SCAN+rVV10 without spin, by our plane-wave PAW DFT code. That relaxed the cell's atoms again at its volume, to 0.003 eV/Å, and found its force constants by perturbation theory, at 500 eV and Γ. They were interpolated to 4×4×4 wavevectors, with the long-ranged forces of the Born charges. A mode's diffusivity sums its couplings to the others by the heat flux, and we gave that sum's delta function a Gaussian's standard deviation of 1.1 meV, which is four spacings of the lower half of the modes. The modes have Bose–Einstein statistics, and the structure is frozen at every temperature. Anharmonicity, the long free paths of sound waves, any electrons' heat and a film's interfaces are left out.", "known_error": "It usually reads low, and it failed its check on films. For about 55 bulk oxide glasses at room temperature, it gave a median 0.8 of the measured value, and 0.65 to 1.1 for eight in ten. About a quarter of those were measured as diffusivities, which we multiplied by our own heat capacities. For 19 oxide and nitride films the median was 0.8 too, but that range was 0.5 to 1.6, and it predicted the changes between one laboratory's films no better than assuming none. In–Zn and In–Ga–Zn oxides read 0.45 to 0.75, and no oxide of Hf or Zr could be checked. Other temperatures are nearly unchecked, and the cold values can be much lower still, as Si₃N₄'s was at 100 K.", "at_300_k_w_per_m_k": 0.845, "along_x_y_and_z_at_300_k_w_per_m_k": [0.833, 0.851, 0.85], "by_temperature_w_per_m_k": {"100 K": 0.444, "150 K": 0.601, "200 K": 0.711, "250 K": 0.789, "300 K": 0.845, "400 K": 0.913, "500 K": 0.951, "600 K": 0.974}}, "dielectric_response": {"method": "Perturbation theory in r²SCAN+rVV10 by our DFT code, on a shifted 2×2×2 mesh, with the ions' part from the harmonic modes at Γ. One soft mode can dominate that part in a cell.", "known_error": "These weren't themselves checked against measurements. In 356 oxide cells both constants were a median 2% above those of a method in VASP, whose static constant erred by about 25% against measured oxides. That one was 1.6 to 1.8 times too high for five of nine films with much La or Zr, and only 0.4 to 0.6 of the four highest measured constants, those of Nb₂O₅, SrTa₂O₆, LaLuO₃ and a bismuth borate.", "electronic_dielectric_constant": 4.26, "static_dielectric_constant": 15.4, "mean_born_charges_e": {"Ga": 3.16, "In": 3.45, "O": -2.07, "Sn": 4.08}}, "notes_on_the_results": {"remarks": ["1 of the 6 melts showed Bragg peaks at first, and ended amorphous only when cooled again, faster."]}, "run_times": ["r²SCAN+rVV10 relaxation, perturbation theory with a field and Allen–Feldman sums in our DFT code (100 atoms): 642 s on 16 vCPUs (AMD EPYC)."]}